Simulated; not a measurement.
{"formula": "MoCr2Rh5", "space_group": "I4/mmm", "property": "optical response and colour of a metal", "method": {"name": "r²SCAN", "program": "dft", "known_error": "In our tests on 21 metals, its reflectance near 633 nm missed the measured one by 4 percentage points in the median, but by 19 to 28 in copper, TiN and AuAl₂, and in an earlier test by 38 in VN."}, "notes": ["The spectrum is that of independent particles, without local fields or spin–orbit coupling. The free electrons' damping isn't calculated, but taken as 0.1 eV. The transitions between bands are smeared by 0.1 eV, and their lifetimes, which would smooth peaks and dips, are left out.", "A reflectance is a flat surface's at normal incidence, and the colour is that of its mirror reflection in daylight. They and ε are means over polarisations. The film is free-standing and has that mean ε, and the sunlight is AM1.5G. The sphere is far smaller than the wavelength, and a value for a range is a mean over photon energy.", "These are the figures of the magnetic order that is given, and can change much with that order. The plasma energy and colour can be far off if the moments are false.", "The lowest plasmon is taken as the first energy at which ε₁ rises through zero with an ε₂ under 2, or under 5 if that zero is sharp. The strongest peak of energy loss can lie far higher. Over 8 eV ε₁ often grazes zero, so the plasmon can be many eV wide, and another zero could have counted. Its energy hasn't been tested against measurement.", "The remaining notes are on the crystal's structure and ground state.", "r²SCAN puts the magnetic metals Cr, Fe and Co too low in energy beside many of their compounds, so one that has been made can seem unstable, most of all where that element is among its competing phases.", "r²SCAN can give a metal moments that are too large, or that the real one lacks, and can choose the wrong order."], "values": {"unscreened_plasma_energy_of_free_electrons_eV": 6.02, "polarisation_of_plasmon_and_onset": "none, as they are those of the mean ε", "lowest_plasmon_eV": 9.58, "interband_onset_eV": null, "reflectance_percent": {"450 nm": 67, "550 nm": 71, "633 nm": 72, "650 nm": 72}, "permittivity_at_633_nm": {"ε1": -18, "ε2": 35}, "interband_ε2": {"0.5 eV": 114, "0.75 eV": 88, "1 eV": 78, "1.25 eV": 61, "1.5 eV": 47, "2 eV": 34, "3 eV": 20, "5 eV": 7.3}, "plasmonic_quality_−ε1/ε2_at_633_nm": 0.51, "colour_CIELAB": {"L*": 87, "a*": -1, "b*": 3, "C*": 3}, "sunlight_absorbed_by_an_opaque_piece_percent": 26, "daylight_through_a_10_nm_film_percent": 12, "width_of_hyperbolic_range_eV": 0.0, "absorption_of_a_small_sphere_in_water_um2_per_um3": {"400 to 700 nm": 9.2, "700 to 1350 nm": 2.3}, "mean_interband_ε2_from_800_to_2500_nm": 76}, "structure": {"cell": {"a": 5.42, "c": 7.509}, "sites": [["Mo", "2a", 0, 0, 0], ["Cr", "4c", 0, 0.5, 0], ["Rh", "2b", 0, 0, 0.5], ["Rh", "8f", 0.25, 0.25, 0.25]], "relaxed_in": "r²SCAN", "starting_structure": "a calculated one from the Alexandria database"}, "ground_state": {"method": "r²SCAN", "program": "dft", "energy_above_hull_meV_per_atom": 100, "magnetic_order": "antiferromagnetic"}, "notes_on_the_results": {"notes": ["With the transitions between bands, the lowest plasmon lies at 9.58 eV, where the mean ε₁ rises through zero and ε₂, with the free electrons' part, is 1.5.", "The mean ε₂ of the transitions between bands is already over 1 at 0.3 eV, the lowest energy that is looked at, so no onset is given. A clear window, in which it stays under 1 just above the plasmon, is looked for only where the plasmon lies under 5 eV.", "At 633 nm, depending on the polarisation, it reflects 73% across c and 70% along c, a contrast of 3 points.", "The absorption of a small sphere of it in water has no strong, clear peak between 0.5 and 5 eV, but rises to 60 μm² per μm³ by 5 eV. The sphere's plasmon needs ε₁ near −3.5 and a small ε₂."]}, "run_times": {"this_property": ["r²SCAN single point with independent-particle optics (8 atoms, 9×9×9 k-mesh, 142 bands, k·p interpolation between the k-points, spin-polarised): 92 s on 16 vCPUs (Intel Xeon)."]}}